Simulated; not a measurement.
{"formula": "LuTaO4", "space_group": "C2/c", "property": "Seebeck coefficient against doping and temperature", "of": {"carriers": "electrons"}, "method": {"name": "Boltzmann equation at a constant relaxation time, on HSE06's bands with spin–orbit coupling, as our own script fitted them to its levels and r²SCAN's", "program": "The DFT code and BoltzTraP2 26.3.1"}, "notes": ["BoltzTraP2 interpolated the bands from 316 k-points that symmetry leaves distinct, and misses further points near the edges by about 1 meV.", "Each mass is that of one parabolic band with as many electrons and the same conductivity or Seebeck coefficient.", "The values without an axis are for grains of all orientations side by side. In so low a symmetry the axes are the conductivity's principal ones, which are found anew at each doping and temperature.", "While one sign of carrier conducts, the coefficient depends on how the relaxation time changes with energy, and not on its length. The second set of values has scattering in proportion to the density of states, which in doped crystals missed measurements by more, nearly always falling short, and sometimes had the wrong sign.", "Doping only moves the Fermi level in the static crystal's bands, which is crude at 10²¹ per cm³. Phonon drag and polarons are left out, and whether the crystal can be so doped or so heated isn't calculated.", "The remaining notes are on the crystal's structure and ground state.", "In a wide-gap oxide of Ti, V, Nb, Ta, Mo or W, the gap in r²SCAN is typically 0 to 15% below the measured edge of absorption, by our tests."], "caution": "Some of these results are doubtful; see the notes after them.", "structure": {"cell": {"a": 6.918, "b": 10.831, "c": 5.025, "beta": 131.04}, "sites": [["Lu", "4e", 0, 0.1314, 0.25], ["Ta", "4e", 0, 0.6033, 0.25], ["O", "8f", 0.1612, 0.2887, 0.6608], ["O", "8f", 0.246, 0.4684, 0.2173]], "relaxed_in": "r²SCAN", "starting_structure": "a calculated one from the Materials Project"}, "values": {"net_doping_per_cm3": [1e+18, 1e+19, 1e+20, 1e+21], "seebeck_coefficient_microvolt_per_K": {"300 K": [-637, -440, -252, -94], "600 K": [-736, -538, -341, -157], "900 K": [-785, -587, -389, -197]}, "seebeck_coefficient_with_scattering_by_density_of_states_microvolt_per_K": {"300 K": [-536, -340, -164, -43], "600 K": [-654, -456, -262, -90], "900 K": [-715, -517, -320, -133]}, "seebeck_coefficient_by_axis_microvolt_per_K": {"best conducting": {"300 K": [-642, -445, -256, -92], "600 K": [-740, -542, -345, -162], "900 K": [-792, -594, -396, -205]}, "second": {"300 K": [-619, -422, -236, -89], "600 K": [-719, -521, -325, -140], "900 K": [-764, -566, -400, -206]}, "third": {"300 K": [-654, -456, -264, -102], "600 K": [-748, -550, -353, -167], "900 K": [-796, -598, -368, -174]}}, "conductivity_over_relaxation_time_1e18_per_ohm_m_s": {"300 K": [0.017, 0.17, 1.7, 14], "600 K": [0.013, 0.13, 1.3, 11], "900 K": [0.0099, 0.099, 0.98, 8.8]}, "conductivity_over_relaxation_time_by_axis_1e18_per_ohm_m_s": {"best conducting": {"300 K": [0.021, 0.21, 2.1, 19], "600 K": [0.017, 0.17, 1.7, 15], "900 K": [0.013, 0.13, 1.3, 12]}, "second": {"300 K": [0.018, 0.18, 1.7, 13], "600 K": [0.012, 0.12, 1.2, 9.9], "900 K": [0.0084, 0.084, 0.83, 7.5]}, "third": {"300 K": [0.012, 0.12, 1.2, 12], "600 K": [0.011, 0.11, 1.1, 9.5], "900 K": [0.0083, 0.083, 0.82, 7.1]}}, "fermi_level_above_the_conduction_band_bottom_eV": {"300 K": [-0.12, -0.06, 0.01, 0.11], "600 K": [-0.31, -0.19, -0.07, 0.08], "900 K": [-0.53, -0.35, -0.17, 0.02]}, "conductivity_mass_in_electron_masses": {"300 K": [1.7, 1.7, 1.7, 1.9], "600 K": [2.1, 2.1, 2.2, 2.5], "900 K": [2.8, 2.8, 2.9, 3.2]}, "seebeck_mass_in_electron_masses": {"300 K": [3.0, 3.1, 3.2, 3.3], "600 K": [3.3, 3.3, 3.3, 3.3], "900 K": [3.2, 3.2, 3.2, 3.1]}, "highest_power_factor_over_relaxation_time_1e10_W_per_m_K2_s": {"300 K": 15, "600 K": 28, "900 K": 34}, "doping_at_that_power_factor_per_cm3": {"300 K": 4e+20, "600 K": 8e+20, "900 K": 1e+21}, "seebeck_coefficient_at_that_power_factor_microvolt_per_K": {"300 K": -144, "600 K": -171, "900 K": -197}, "gap_of_these_bands_eV": 5.74}, "ground_state": {"method": "r²SCAN", "program": "dft", "energy_above_hull_meV_per_atom": 0, "magnetic_order": "none"}, "notes_on_the_results": {"notes": ["The bands are r²SCAN's, corrected by a fit to HSE06's own levels at 56 k-points. Near the edges the fit misses a point that is left out of it by about 17 meV, on average.", "The bands have a gap of 5.74 eV, against a gap of 4.57 eV in r²SCAN with spin–orbit coupling.", "Within 0.3 eV of their bottom, the conduction bands have minima at the zone-boundary point k = (0, 1, 0) (one valley) and at a point near k = (0.08, 0.01, 0.37) (2 valleys, 0.03 eV higher). Here k is in the reciprocal axes of the conventional cell. Near the valence band's top the fit misses one of HSE06's own levels by 72 meV. Valleys with a barrier of under 15 meV between them count as one.", "The highest power factor is sought among the dopings of 10¹⁷ to 10²¹ per cm³ that give the coefficient the carriers' own sign, and leave the Fermi level within 0.5 eV of the gap. At 900 K it is still rising at one of those limits."], "on_the_method": {"known_error": "In our only tests with gaps over 1 eV in r²SCAN, on three oxides and TiCoSb, whose gaps reach 2.2 eV, it fell short of all 14 measured coefficients, typically by a third."}}, "run_times": {"this_property": ["r²SCAN+SOC single point with band energies, 7 runs (12 atoms, 75 k-points): from 10 s (bands at 24 k-points) to 23 s (bands at 95 k-points) on 16 vCPUs (AMD EPYC), summing to 1.9 min.", "Gaussian-process model of a hybrid's correction to the bands, 4 runs: 2 to 3 s each on 4 vCPUs (AMD EPYC), summing to 9 s.", "HSE06+SOC single point with band energies, 3 runs (12 atoms, 36 k-points, light settings): from 80 s (bands at 12 k-points) to 1.9 min (bands at 18 k-points) on 16 vCPUs (AMD EPYC), summing to 5.0 min.", "BoltzTraP2, band interpolation and Boltzmann transport (12 atoms, 11 bands, 316 irreducible k-points): 8 s on 4 vCPUs (AMD EPYC).", "BoltzTraP2, band interpolation and search for valleys (12 atoms, 11 bands, 316 irreducible k-points): 4 s on 4 vCPUs (AMD EPYC).", "Together these used 1.9 vCPU-hours."]}}